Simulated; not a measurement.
{"formula": "VMo7", "space_group": "R-3m", "property": "plasma frequency and Fermi velocity", "method": {"name": "r²SCAN", "program": "The DFT code and BoltzTraP2 26.3.1", "known_error": "In our tests on 28 metals, its plasma frequencies missed the measured ones by 13% in the median and were mostly too high, most of all in the magnets Fe and FeSn, at 1.7 and 2.6 times the measured."}, "notes": ["The sums over the Fermi surface are at 300 K, without spin–orbit coupling. The plasma frequency is Drude's, unscreened. All electrons are taken to have one mean free path λ, which isn't calculated. Correlations that make electrons heavier are left out."], "caution": "Some of these results are doubtful; see the notes after them.", "structure": {"cell": {"a": 8.848, "c": 10.847}, "sites": [["V", "6c", 0, 0, 0.1248], ["Mo", "6c", 0, 0, 0.3742], ["Mo", "18h", 0.1659, 0.8341, 0.2081], ["Mo", "18h", 0.1657, 0.8343, 0.958]], "relaxed_in": "r²SCAN", "starting_structure": "a calculated one from the Alexandria database"}, "values": {"plasma_frequency_eV": 6.93, "rms_fermi_velocity_1e5_m_per_s": 7.42, "resistivity_times_mean_free_path_1e-16_ohm_m2": 8.27, "lowest_plasma_frequency_eV": 6.87, "highest_plasma_frequency_eV": 7.06, "resistivity_times_mean_free_path_along_best_axis_1e-16_ohm_m2": 7.99, "resistivity_times_mean_free_path_along_worst_axis_1e-16_ohm_m2": 8.42}, "ground_state": {"method": "r²SCAN", "program": "dft", "energy_above_hull_meV_per_atom": 1, "magnetic_order": "none"}, "notes_on_the_results": {"notes": ["The plasma frequency is 6.87 eV in the ab plane and 7.06 along c, with a root mean square of 6.93. On their own k-mesh, these sums have 0.51 states per eV and atom at the Fermi level.", "The resistivity times λ is 8.42 × 10⁻¹⁶ Ω m² in the ab plane and 7.99 along c, with a harmonic mean of 8.27.", "A check of the slopes at some points suggests that the interpolation makes the plasma frequency about 4% too low."]}, "run_times": {"this_property": ["r²SCAN single point with band energies, 39 runs (16 atoms, 196 k-points): from 15 s (bands at 98 k-points) to 2.3 min (bands at 748 k-points) on 16 vCPUs, summing to 34 min.", "BoltzTraP2, band interpolation and Boltzmann transport, 5 runs (16 atoms): from 12 s (13 bands, 58 irreducible k-points) to 28 s (14 bands, 1,782 irreducible k-points) on 4 vCPUs (Intel Xeon), summing to 87 s.", "BoltzTraP2, band interpolation and Boltzmann transport, 2 runs (16 atoms, 14 bands): 88 s (4,976 irreducible k-points) and 15 min (14,212 irreducible k-points) on 32 vCPUs.", "Together these used 18 vCPU-hours."]}}